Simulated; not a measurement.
{"formula": "Sr2Au3Ga4Al", "space_group": "P-4m2", "property": "optical response and colour of a metal", "method": {"name": "r²SCAN", "program": "dft", "known_error": "In our tests on 21 metals, its reflectance near 633 nm missed the measured one by 4 percentage points in the median, but by 19 to 28 in copper, TiN and AuAl₂, and in an earlier test by 38 in VN."}, "notes": ["The spectrum is that of independent particles, without local fields or spin–orbit coupling. The free electrons' damping isn't calculated, but taken as 0.1 eV. The transitions between bands are smeared by 0.1 eV, and their lifetimes, which would smooth peaks and dips, are left out.", "A reflectance is a flat surface's at normal incidence, and the colour is that of its mirror reflection in daylight. They and ε are means over polarisations. The film is free-standing and has that mean ε, and the sunlight is AM1.5G. The sphere is far smaller than the wavelength, and a value for a range is a mean over photon energy. The dip is the lowest clear local minimum from 390 to 750 nm, and its place is only rough.", "r²SCAN puts the filled d bands of Au too high, so any transitions from them begin too low, in a true metal by some tenths of an eV.", "The lowest plasmon is taken as the first energy at which ε₁ rises through zero with an ε₂ under 2, or under 5 if that zero is sharp. The strongest peak of energy loss can lie far higher. Over 8 eV ε₁ often grazes zero, so the plasmon can be many eV wide, and another zero could have counted. Its energy hasn't been tested against measurement."], "values": {"unscreened_plasma_energy_of_free_electrons_eV": 5.25, "least_unscreened_plasma_energy_over_polarisations_eV": 4.12, "polarisation_of_plasmon_and_onset": "across c", "lowest_plasmon_eV": 12.72, "interband_onset_eV": null, "reflectance_percent": {"450 nm": 52, "550 nm": 63, "633 nm": 59, "650 nm": 59}, "permittivity_at_633_nm": {"ε1": -5.2, "ε2": 19}, "dip_in_reflectance": {"wavelength_nm": 690, "reflectance_percent": 57}, "interband_ε2": {"0.5 eV": 78, "0.75 eV": 41, "1 eV": 26, "1.25 eV": 20, "1.5 eV": 17, "2 eV": 18, "3 eV": 8.7, "5 eV": 5.6}, "plasmonic_quality_−ε1/ε2_at_633_nm": 0.28, "colour_CIELAB": {"L*": 83, "a*": -6, "b*": 7, "C*": 10}, "sunlight_absorbed_by_an_opaque_piece_percent": 35, "daylight_through_a_10_nm_film_percent": 25, "width_of_hyperbolic_range_eV": 0.0, "absorption_of_a_small_sphere_in_water_um2_per_um3": {"400 to 700 nm": 22, "700 to 1350 nm": 6.0}, "mean_interband_ε2_from_800_to_2500_nm": 33}, "structure": {"cell": {"a": 4.375, "c": 11.037}, "sites": [["Sr", "2g", 0, 0.5, 0.2515], ["Au", "1a", 0, 0, 0], ["Au", "2g", 0, 0.5, 0.6304], ["Ga", "1c", 0.5, 0.5, 0.5], ["Ga", "1d", 0, 0, 0.5], ["Ga", "2g", 0, 0.5, 0.8645], ["Al", "1b", 0.5, 0.5, 0]], "relaxed_in": "r²SCAN", "starting_structure": "a calculated one from the Alexandria database"}, "ground_state": {"method": "r²SCAN", "program": "dft", "energy_above_hull_meV_per_atom": 29, "magnetic_order": "none"}, "notes_on_the_results": {"notes": ["The free electrons' plasma energy is 5.25 eV (5.7 across c and 4.1 along c). The plasmon is given for light polarised across c, where the crystal conducts best. With the transitions between bands, the lowest plasmon lies at 12.72 eV, where that polarisation's ε₁ rises through zero and ε₂, with the free electrons' part, is 0.86.", "For light polarised across c, the ε₂ of the transitions between bands is already over 1 at 0.3 eV, the lowest energy that is looked at, so no onset is given. A clear window, in which it stays under 1 just above the plasmon, is looked for only where the plasmon lies under 5 eV.", "At 633 nm, depending on the polarisation, it reflects 58% across c and 60% along c, a contrast of 2 points.", "The absorption of a small sphere of it in water has no strong, clear peak between 0.5 and 5 eV, but rises to 89 μm² per μm³ by 5 eV. The sphere's plasmon needs ε₁ near −3.5 and a small ε₂.", "From 2.77 eV to 3.21 eV, ε₁ is negative for one polarisation and positive for another. But to count as hyperbolic it has to be larger in size than ε₂ in both, and no such range is 0.05 eV wide. Within that stretch it comes nearest at 2.96 eV, where ε is −4.1 + 8.3i across c and 1.6 + 9.1i along c."]}, "run_times": {"this_property": ["r²SCAN single point with independent-particle optics (10 atoms, 294 k-points, 147-point k-mesh for the optics, 140 bands, k·p interpolation between the k-points): 98 s on 4 vCPUs (AMD EPYC)."]}}